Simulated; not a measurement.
{"material": "amorphous Si₆₇Zr₂₄B₉ oxynitride with 16% N", "nominal_atomic_percent": {"B": 3.2, "N": 10.31, "O": 54.11, "Si": 23.84, "Zr": 8.54}, "how_its_cells_were_made": "The learned potential PET-MAD-S 1.6 cooled 6 melts of about 100 atoms (starting temperature 4200 to 4500 K) at 120 K/ps, with its pressure corrected to DFT's, to 45% of their starting temperature, and then to 300 K in a few ps. VASP, in r²SCAN+rVV10 without spin, then relaxed each glass's atoms and volume at 0 K. Springs kept the hot anions from pairing. So fast a quench leaves more disorder than a real glass has, and the composition may really crystallise or unmix.", "cell": "Number 5 of 6. One cell's values scatter about the glass's.", "atoms_in_the_cell": {"B": 3, "N": 11, "O": 54, "Si": 24, "Zr": 9}, "structure": {"method": "A learned potential's quench, last relaxed in r²SCAN+rVV10 by our DFT code.", "cubic_cell_side_angstrom": 11.267, "positions_angstrom": {"B": [[5.75, 8.9, 7.77], [0.12, 6.19, 3.23], [0.98, 6.64, 8.6]], "N": [[4.61, 8.39, 8.6], [9.95, 1.3, 4.8], [3.21, 0.04, 1.98], [2.36, 3.08, 8.83], [5.89, 10.15, 7.07], [3.2, 10.66, 4.34], [5.53, 5.57, 6.09], [5.09, 1.65, 3.64], [0.14, 6.44, 9.82], [1.86, 7.79, 8.68], [11.19, 2.07, 7.41]], "O": [[7.75, 2.08, 3.47], [10.23, 6.28, 2.46], [0.72, 4.28, 0.35], [1.6, 6.79, 0.64], [9.59, 8.37, 9.02], [0.4, 3.2, 5.22], [2.84, 9.64, 6.93], [2.42, 8.62, 2.5], [7.62, 5.81, 1.66], [2.99, 4.54, 5.93], [0.82, 10.84, 3.12], [0.13, 2.28, 1.98], [6.9, 3.53, 7.63], [2.66, 5.34, 10.12], [7.85, 1.57, 10.26], [5.04, 2.97, 6.15], [1.27, 5.58, 2.85], [6.25, 2.79, 1.33], [5.16, 0.23, 0.12], [4.62, 3.64, 10.65], [0.47, 1.91, 10.59], [8.92, 6.77, 5.09], [7.4, 0.39, 5.57], [1.18, 0.15, 6.05], [4.3, 5.5, 1.48], [7.35, 9.02, 4.87], [2.62, 2.07, 3.85], [6.76, 8.0, 7.56], [3.32, 7.22, 6.44], [5.93, 6.47, 10.41], [7.22, 3.97, 10.55], [10.66, 8.12, 6.67], [10.89, 10.48, 7.96], [0.99, 5.62, 7.67], [8.3, 5.66, 7.55], [9.16, 3.5, 6.3], [3.83, 7.88, 11.21], [2.73, 10.25, 10.85], [9.22, 3.53, 8.95], [5.31, 1.53, 8.74], [8.67, 9.83, 6.98], [0.19, 6.81, 4.47], [9.61, 3.16, 0.27], [11.19, 8.91, 11.0], [9.97, 9.01, 4.32], [3.01, 1.49, 10.87], [3.81, 5.96, 4.08], [1.66, 0.49, 8.72], [4.48, 4.64, 8.3], [8.4, 10.8, 3.3], [3.63, 0.83, 6.5], [9.25, 7.15, 0.16], [8.32, 8.21, 2.42], [5.87, 4.03, 3.5]], "Si": [[10.3, 7.72, 10.34], [3.56, 0.13, 0.33], [1.86, 1.73, 9.75], [8.53, 3.04, 10.35], [8.52, 9.23, 3.65], [3.89, 5.95, 5.69], [5.5, 4.21, 7.13], [1.21, 5.6, 10.88], [3.55, 4.1, 9.54], [10.27, 7.65, 5.16], [0.52, 0.5, 7.56], [2.3, 10.15, 2.93], [3.11, 8.26, 7.67], [6.31, 2.56, 2.92], [4.83, 7.53, 10.06], [8.42, 0.85, 4.27], [10.37, 2.46, 5.97], [3.69, 0.8, 3.42], [8.45, 4.06, 7.65], [2.73, 10.89, 5.94], [7.32, 10.08, 6.16], [11.18, 2.88, 0.49], [9.97, 9.2, 7.69], [8.87, 6.82, 1.71]], "Zr": [[1.84, 8.54, 10.7], [5.49, 1.02, 6.95], [0.52, 1.46, 3.69], [6.07, 4.98, 0.68], [2.9, 6.61, 2.29], [5.91, 1.91, 10.63], [7.32, 6.69, 6.24], [1.4, 3.79, 7.09], [4.16, 3.52, 4.35]]}}, "density": {"method": "The volume that VASP's r²SCAN+rVV10 gave after the learned potential's quench.", "known_error": "It was 4% from the measured density (root mean square) in 45 oxide glasses and dense films.", "g_per_cm3": 2.96}, "thermal_conductivity": {"method": "Calculated by the harmonic theory of Allen and Feldman, in r²SCAN+rVV10 without spin, by our plane-wave PAW DFT code. That relaxed the cell's atoms again at its volume, to 0.003 eV/Å, and found its force constants by perturbation theory, at 500 eV and Γ. They were interpolated to 4×4×4 wavevectors, with the long-ranged forces of the Born charges. A mode's diffusivity sums its couplings to the others by the heat flux, and we gave that sum's delta function a Gaussian's standard deviation of 1.4 meV, which is four spacings of the lower half of the modes. The modes have Bose–Einstein statistics, and the structure is frozen at every temperature. Anharmonicity, the long free paths of sound waves, any electrons' heat and a film's interfaces are left out.", "known_error": "It usually reads low, and it failed its check on films. For about 55 bulk oxide glasses at room temperature, it gave a median 0.8 of the measured value, and 0.65 to 1.1 for eight in ten. About a quarter of those were measured as diffusivities, which we multiplied by our own heat capacities. For 19 oxide and nitride films the median was 0.8 too, but that range was 0.5 to 1.6, and it predicted the changes between one laboratory's films no better than assuming none. In–Zn and In–Ga–Zn oxides read 0.45 to 0.75, and no oxide of Hf or Zr could be checked. Other temperatures are nearly unchecked, and the cold values can be much lower still, as Si₃N₄'s was at 100 K.", "at_300_k_w_per_m_k": 0.751, "along_x_y_and_z_at_300_k_w_per_m_k": [0.711, 0.736, 0.805], "by_temperature_w_per_m_k": {"100 K": 0.388, "150 K": 0.53, "200 K": 0.627, "250 K": 0.697, "300 K": 0.751, "400 K": 0.825, "500 K": 0.873, "600 K": 0.904}}, "dielectric_response": {"method": "Perturbation theory in r²SCAN+rVV10 by our DFT code, on a shifted 2×2×2 mesh, with the ions' part from the harmonic modes at Γ. One soft mode can dominate that part in a cell.", "known_error": "These weren't themselves checked against measurements. In 356 oxide cells both constants were a median 2% above those of a method in VASP, whose static constant erred by about 25% against measured oxides. That one was 1.6 to 1.8 times too high for five of nine films with much La or Zr, and only 0.4 to 0.6 of the four highest measured constants, those of Nb₂O₅, SrTa₂O₆, LaLuO₃ and a bismuth borate.", "electronic_dielectric_constant": 2.88, "static_dielectric_constant": 7.05, "mean_born_charges_e": {"B": 2.4, "N": -2.16, "O": -1.91, "Si": 3.28, "Zr": 4.51}}, "run_times": ["r²SCAN+rVV10 relaxation, perturbation theory with a field and Allen–Feldman sums in our DFT code (101 atoms): 414 s on 16 vCPUs (AMD EPYC)."]}